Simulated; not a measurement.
{"formula": "TaCu2Zn3", "space_group": "P4/mmm", "property": "plasma frequency and Fermi velocity", "method": {"name": "r²SCAN", "program": "The DFT code and BoltzTraP2 26.3.1", "known_error": "In our tests on 28 metals, its plasma frequencies missed the measured ones by 13% in the median and were mostly too high, most of all in the magnets Fe and FeSn, at 1.7 and 2.6 times the measured."}, "notes": ["BoltzTraP2 interpolated the bands from 598 irreducible k-points. The sums over the Fermi surface are at 300 K, without spin–orbit coupling. The plasma frequency is Drude's, unscreened. All electrons are taken to have one mean free path λ, which isn't calculated. Correlations that make electrons heavier are left out."], "structure": {"cell": {"a": 2.857, "c": 9.936}, "sites": [["Ta", "1a", 0, 0, 0], ["Cu", "2g", 0, 0, 0.3466], ["Zn", "1d", 0.5, 0.5, 0.5], ["Zn", "2h", 0.5, 0.5, 0.1954]], "relaxed_in": "r²SCAN", "starting_structure": "a calculated one from the Alexandria database"}, "values": {"plasma_frequency_eV": 6.04, "rms_fermi_velocity_1e5_m_per_s": 7.52, "resistivity_times_mean_free_path_1e-16_ohm_m2": 10.7, "lowest_plasma_frequency_eV": 4.91, "highest_plasma_frequency_eV": 6.54, "resistivity_times_mean_free_path_along_best_axis_1e-16_ohm_m2": 9.39, "resistivity_times_mean_free_path_along_worst_axis_1e-16_ohm_m2": 15.1}, "ground_state": {"method": "r²SCAN", "program": "dft", "energy_above_hull_meV_per_atom": 39, "magnetic_order": "none"}, "notes_on_the_results": {"notes": ["The plasma frequency is 6.54 eV in the ab plane and 4.91 along c, with a root mean square of 6.04. On their own k-mesh, these sums have 0.33 states per eV and atom at the Fermi level.", "The resistivity times λ is 9.39 × 10⁻¹⁶ Ω m² in the ab plane and 15.1 along c, with a harmonic mean of 10.7."]}, "run_times": {"this_property": ["r²SCAN single point with band energies, 4 runs (6 atoms, 588 k-points): from 12 s (bands at 98 k-points) to 27 s (bands at 320 k-points) on 4 vCPUs (AMD EPYC), summing to 77 s.", "r²SCAN single point with band energies (6 atoms, 588 k-points, bands at 598 k-points): 7 s on 16 vCPUs (AMD EPYC).", "BoltzTraP2, band interpolation and Boltzmann transport, 3 runs (6 atoms, 5 bands): from 11 s (98 irreducible k-points) to 12 s (243 irreducible k-points) on 4 vCPUs (AMD EPYC), summing to 34 s.", "Together these used 9.3 vCPU-minutes."]}}